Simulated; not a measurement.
{"step": "a step that breaks Hf13–H252, Hf15–H251 and Al158–H252 and forms Hf13–H251, Hf15–H252 and Al158–H251, which the search gave in place of the O vacancy + H₂ → 2 H on its cations", "site": "a vacancy of O", "place": "0.9 Å into the amorphous HfO₂ from interface 1, amorphous HfO₂ under amorphous Al₂O₃", "stack": "amorphous HfO₂ on amorphous Al₂O₃", "model": "The clean cell has 250 atoms and is 11.0 × 11.0 Å in the plane. It repeats 12 Å of amorphous HfO₂ and 11 Å of amorphous Al₂O₃, with no vacuum. The periodic stack has 12 Å of amorphous HfO₂ and 11 Å of amorphous Al₂O₃, with two abrupt interfaces and no hydrogen. Both glasses were melted and quenched together, with walls to keep their cations from mixing, on the learned potential NEP89, and then annealed on the learned potential PET-MAD, while a restraint kept the layers from polarising along the normal. This one was chosen from 8 that r²SCAN relaxed, by their energies, gaps, built-in fields and odd coordinations. r²SCAN aged it by keeping whichever of 210 local disturbances lowered it, and relaxed its atoms and its period at a fixed area. It is one model of many possible local structures.", "method": "Plane-wave PAW DFT in our DFT code, with waves that fade out about a cutoff of 510 eV and end at 561, the one k-point (¼, ¼, ¼) and 0.01 eV of Gaussian smearing. A model of springs sketched routes for this step, with its possible partners and the sides from which they meet. PET-MAD and another learned potential followed those, and proposed 4 routes. The meta-GGA r²SCAN took a single point at each one's top, and relaxed the ends of each, with all atoms free in a fixed lattice. It ran a climbing-image nudged elastic band of five inner images on 1 of them. The screened hybrid HSE06 then relaxed that route's ends and band again. The values in the double range-separated hybrid HISS are single points on HSE06's structures. The values in r²SCAN+rVV10 and the GGA RPBE are single points on r²SCAN's structures. The periodic images of each stage's fitted dipole are removed by this study's own model of layered dielectrics. Every functional's start, top and end were solved with a search for lower electronic states. This is one step at one site of one model, and another mechanism can be lower. The energies have no vibrations, tunnelling or temperature.", "known_errors": "Against 10 measured activation energies of H₂'s reaction with dangling bonds and of the H's loss, with zero-point terms, HSE06 was 0.35 eV off on average (16% of their size). That missed our marks, but beat predicting no change between like cases. The others' mean misses were: HISS 0.36 eV (17%), r²SCAN 0.39 eV (18%). At the Si and Ge of a channel, its barriers counted from H₂ in the gas were on average 0.33 eV too low (21%), and its energies to free an H atom 0.48 eV too high (18%). Some of the measured barriers count from H₂ dissolved in the oxide, which could move that first error by 0.1 eV (6%) either way. Those are all in Si, SiGe, SiC or SiO₂, and no other material's, passivant's or step's energy was checked. In 162 cases drawn at random, a wider search from another seed found a top over 0.1 eV lower in r²SCAN for 11, by up to 1.05 eV (65% of its barrier). In 124 cases, VASP's r²SCAN barrier on the same structures differed by 0.01 eV on average (0.9%). A site alone was relaxed once from the clean stack's structure, with no search for lower forms. ", "notes": ["The path was begun for the named step, so a more direct one between these ends can be much lower.", "In HSE06 and r²SCAN the step between the relaxed ends differs from its name, as H251–H252 is parted at both ends."], "conventions": "The reaction energy is the end's less the start's. Each is this route's own local minimum, with the reactants or the products side by side, and their lowest form can lie well under it. Atoms keep their numbers in the clean stack, but for added ones and the site's own H, which follow those, and z runs across the layers. Each near atom is given in one periodic image, so a bond may cross the cell's edge. An IAO charge is an atom's charge in our DFT code's intrinsic atomic orbitals.", "bonds_in_HSE06": {"broken": ["Hf13–H252", "Hf15–H251", "Al158–H252"], "formed": ["Hf13–H251", "Hf15–H252", "Al158–H251"]}, "barrier_eV": {"HSE06": 1.72, "HISS": 1.88, "r²SCAN": 1.81, "r²SCAN+rVV10": 1.79, "RPBE": 1.62}, "reverse_barrier_eV": {"HSE06": 1.72, "HISS": 1.88, "r²SCAN": 1.81, "r²SCAN+rVV10": 1.79, "RPBE": 1.62}, "reaction_energy_eV": {"HSE06": 0.0, "HISS": 0.0, "r²SCAN": 0.0, "r²SCAN+rVV10": 0.0, "RPBE": 0.0}, "eV over the neutral site alone and H₂ in the gas": {"start": {"HSE06": -0.74, "HISS": -0.94, "r²SCAN": -0.9, "r²SCAN+rVV10": -0.99, "RPBE": -0.26}, "top": {"HSE06": 0.98, "HISS": 0.94, "r²SCAN": 0.91, "r²SCAN+rVV10": 0.8, "RPBE": 1.36}, "end": {"HSE06": -0.74, "HISS": -0.94, "r²SCAN": -0.9, "r²SCAN+rVV10": -0.99, "RPBE": -0.26}}, "agreement_of_the_functionals": {"spread_of_the_barrier": "0.26 eV, or 15% of HSE06's barrier", "all_give_the_reaction_energy_one_sign": true}, "paths": {"HSE06": {"distance_along_it_angstrom": [0.0, 0.85, 1.98, 2.86, 3.79, 4.98, 5.97], "uncorrected_energy_eV": [0.0, 0.4, 1.54, 1.72, 1.57, 0.72, 0.0], "lengths_angstrom": {"Hf13–H251": [2.72, 2.76, 2.95, 3.42, 2.68, 2.44, 2.33], "Hf13–H252": [2.33, 2.44, 2.57, 2.68, 3.01, 2.75, 2.71], "Hf15–H251": [2.27, 2.64, 2.75, 2.68, 2.54, 2.87, 3.37], "Hf15–H252": [3.37, 2.98, 2.56, 2.68, 2.85, 2.67, 2.27], "Hf29–H251": [1.95, 1.88, 2.03, 2.13, 2.0, 1.99, 2.06], "Al158–H251": [3.24, 3.35, 3.38, 3.42, 2.76, 1.81, 1.63], "Al158–H252": [1.63, 1.71, 2.58, 3.22, 3.53, 3.28, 3.25], "H251–H252": [1.95, 1.67, 0.82, 0.76, 0.79, 1.49, 1.95]}}, "r²SCAN": {"distance_along_it_angstrom": [0.0, 0.9, 1.83, 2.84, 3.78, 4.95, 5.93], "uncorrected_energy_eV": [0.0, 0.5, 1.58, 1.81, 1.62, 0.68, 0.0], "lengths_angstrom": {"Hf13–H251": [2.77, 2.8, 2.9, 3.42, 2.66, 2.45, 2.36], "Hf13–H252": [2.36, 2.47, 2.55, 2.7, 3.02, 2.78, 2.77], "Hf15–H251": [2.22, 2.6, 2.7, 2.66, 2.54, 2.86, 3.35], "Hf15–H252": [3.35, 2.92, 2.58, 2.69, 2.82, 2.62, 2.22], "Hf29–H251": [1.94, 1.88, 2.0, 2.13, 1.99, 1.98, 2.04], "Al158–H251": [3.24, 3.31, 3.3, 3.41, 2.74, 1.8, 1.63], "Al158–H252": [1.63, 1.74, 2.46, 3.25, 3.51, 3.3, 3.23], "H251–H252": [1.96, 1.61, 0.85, 0.76, 0.8, 1.51, 1.95]}}}, "hydrogen's_vibrations_in_r²SCAN": {"moving_atoms_with_all_others_held": ["H251", "H252"], "harmonic_modes_per_cm": {"start": [692, 815, 953, 1063, 1460, 1874], "top": ["399i", 516, 597, 1052, 1160, 4082], "end": [691, 815, 956, 1064, 1458, 1873], "H₂ in the gas": [4437]}, "zero_point_energy_to_add_eV": {"barrier": {"H": 0.034, "D": 0.024}, "top_over_H₂_in_the_gas": {"H": 0.18, "D": 0.13}, "reverse_barrier": {"H": 0.034, "D": 0.024}, "reaction_energy": {"H": 0.0, "D": 0.0}}}, "rates": {"about": "Estimates as (kT/h) exp(−barrier/kT), with any zero-point term above, and with no entropy or tunnelling. They are for atoms that already lie as at that end, so the supply of a reactant isn't in them. A barrier under 0.15 eV has none, nor has a path with no top between its ends, or an end that is held or that lies over a dip. The isotope ratio is from the harmonic partition functions of the modes above. An error of 0.1 eV is a factor of 18 at 125 °C, and of 6 at 400 °C.", "forward at 125 °C": {"log10_per_second": {"HSE06": -9.3, "HISS": -11.3, "r²SCAN": -10.4, "r²SCAN+rVV10": -10.2, "RPBE": -8.0}, "spread_in_decades": 3.3, "rate_over_that_with_D_for_every_moving_H": 0.7}, "forward at 400 °C": {"log10_per_second": {"HSE06": 0.0, "HISS": -1.2, "r²SCAN": -0.7, "r²SCAN+rVV10": -0.5, "RPBE": 0.8}, "spread_in_decades": 2.0, "rate_over_that_with_D_for_every_moving_H": 0.9}, "reverse at 125 °C": {"log10_per_second": {"HSE06": -9.3, "HISS": -11.3, "r²SCAN": -10.4, "r²SCAN+rVV10": -10.2, "RPBE": -8.0}, "spread_in_decades": 3.3, "rate_over_that_with_D_for_every_moving_H": 0.7}, "reverse at 400 °C": {"log10_per_second": {"HSE06": 0.0, "HISS": -1.2, "r²SCAN": -0.7, "r²SCAN+rVV10": -0.5, "RPBE": 0.8}, "spread_in_decades": 2.0, "rate_over_that_with_D_for_every_moving_H": 0.9}}, "electrons_in_HSE06": {"gap of amorphous HfO₂, eV": 5.55, "start": {"iao_charges": {"H251": -0.31, "H252": -0.27, "Al158": 1.22, "Hf29": 1.42, "Hf13": 1.55}, "localised orbitals over the valence edge of amorphous HfO₂": [{"eV": 0.64, "spin": "both", "filling": 1.0, "largest_shares": {"H251": 0.42, "H252": 0.09, "O50": 0.08}}]}, "top": {"iao_charges": {"H251": 0.11, "H252": 0.01, "Al158": 0.72, "Hf29": 1.33, "Hf13": 1.5}, "localised orbitals over the valence edge of amorphous HfO₂": [{"eV": 2.45, "spin": "both", "filling": 1.0, "largest_shares": {"Al158": 0.34, "Hf29": 0.16, "H252": 0.07, "Hf13": 0.06}}]}, "end": {"iao_charges": {"H251": -0.27, "H252": -0.31, "Al158": 1.22, "Hf29": 1.42, "Hf13": 1.55}, "localised orbitals over the valence edge of amorphous HfO₂": [{"eV": 0.64, "spin": "both", "filling": 1.0, "largest_shares": {"H252": 0.42, "H251": 0.09, "O50": 0.08}}]}}, "ends_in_HSE06": {"start": [{"atom": "H251", "bonds_angstrom": {"Hf29": 1.945, "Hf15": 2.266}, "bond_angles_degrees": [158.4]}, {"atom": "H252", "bonds_angstrom": {"Al158": 1.634, "Hf29": 2.056, "Hf13": 2.331}, "bond_angles_degrees": [99.5, 123.5, 136.8]}, {"atom": "Al158", "bonds_angstrom": {"H252": 1.634, "O245": 1.767, "O201": 1.795, "O232": 1.841}, "bond_angles_degrees": [94.4, 99.8, 100.5, 105.0, 115.5, 135.8]}, {"atom": "Hf29", "bonds_angstrom": {"H251": 1.945, "O237": 2.043, "O238": 2.056, "H252": 2.056, "O85": 2.063, "O118": 2.133, "O106": 2.265}}, {"atom": "Hf13", "bonds_angstrom": {"O83": 2.023, "O118": 2.066, "O88": 2.095, "O44": 2.118, "O74": 2.166, "O216": 2.182, "H252": 2.331}}], "end": [{"atom": "H251", "bonds_angstrom": {"Al158": 1.633, "Hf29": 2.057, "Hf13": 2.331}, "bond_angles_degrees": [99.4, 123.6, 136.9]}, {"atom": "H252", "bonds_angstrom": {"Hf29": 1.944, "Hf15": 2.274}, "bond_angles_degrees": [158.0]}, {"atom": "Al158", "bonds_angstrom": {"H251": 1.633, "O245": 1.768, "O201": 1.794, "O232": 1.842}, "bond_angles_degrees": [94.4, 99.8, 100.5, 104.9, 115.6, 135.7]}, {"atom": "Hf29", "bonds_angstrom": {"H252": 1.944, "O237": 2.042, "O238": 2.055, "H251": 2.057, "O85": 2.063, "O118": 2.134, "O106": 2.266}}, {"atom": "Hf13", "bonds_angstrom": {"O83": 2.023, "O118": 2.066, "O88": 2.097, "O44": 2.119, "O74": 2.166, "O216": 2.181, "H251": 2.331}}]}, "near_atoms_in_HSE06_angstrom": {"start": {"H252": [-0.8, 0.09, 2.02], "H251": [0.17, 0.13, 0.33], "Hf29": [-1.39, 1.29, 0.45], "O179": [1.84, -0.77, -1.17], "O237": [-1.47, 0.99, -1.56], "O44": [0.78, -1.99, 1.26], "O118": [-2.45, -0.54, 0.18], "O216": [-0.8, -2.24, -0.98], "O50": [2.41, 1.35, 0.39], "Hf15": [2.24, -0.68, 0.78], "Hf13": [-1.33, -2.0, 1.12], "O85": [0.13, 2.68, 0.56], "O47": [0.94, 2.19, -2.09], "Al158": [-0.25, 0.3, 3.54], "O238": [-2.52, 1.83, 2.08], "O201": [1.14, 1.42, 3.37], "O245": [0.61, -1.22, 3.79], "Al156": [0.95, -2.77, 2.83], "O106": [-2.46, 3.22, -0.03], "O88": [-2.65, -1.57, 2.7], "O74": [-0.73, -3.34, 2.71], "O83": [-2.05, -3.81, 0.59], "O232": [-1.93, 0.39, 4.29], "Al123": [2.81, 0.58, 4.2], "Al134": [-3.45, 1.31, 3.55], "Al124": [-2.58, -1.52, 4.6], "O188": [2.02, -0.17, 5.66]}, "top, those over 0.1 Å from the start": {"H252": [0.0, 0.0, 0.0], "H251": [0.39, 0.64, -0.14], "Hf29": [-1.51, 1.34, 0.54], "O50": [2.27, 1.21, 0.39], "Hf15": [2.41, -0.8, 0.84], "Al158": [-0.28, 0.28, 3.2]}, "end, those over 0.1 Å from the start": {"H252": [0.16, 0.12, 0.33], "H251": [-0.8, 0.09, 2.02]}}, "other_routes_in_r²SCAN": ["Its start relaxed to quite another structure."], "run_times": ["r²SCAN relaxation in our DFT code (250 atoms): 68 s on 16 vCPUs (AMD EPYC).", "r²SCAN single point with a search for lower states in our DFT code (250 atoms): 233 s on 16 vCPUs (AMD EPYC).", "sketches of the reaction's routes from a model of springs: 4 s on 2 vCPUs (AMD EPYC).", "searches for saddles and their ends with a learned potential, and not DFT (251 atoms): 50 s on one shared H100.", "r²SCAN single point in our DFT code, 4 runs (251 atoms): 51 to 266 s each on 16 vCPUs (AMD EPYC 9755, AMD EPYC 9R45, Intel Xeon, Intel Xeon 6975P-C).", "r²SCAN relaxation of a reaction's end in our DFT code, 3 runs (251 atoms): 160 to 565 s each on 16 vCPUs (AMD EPYC, Intel Xeon 6975P-C).", "r²SCAN relaxation of a reaction's end in our DFT code, 8 runs (249 to 251 atoms): 15 to 34 s each on one H100.", "search of the reaction's routes with the learned potential PET-MAD (251 atoms): 937 s on 16 vCPUs (AMD EPYC).", "r²SCAN elastic band in our DFT code (251 atoms): 49 s on one H100.", "r²SCAN single point with a search for lower states in our DFT code, 4 runs (249 to 251 atoms): 16 to 24 s each on one H100.", "HSE06 relaxation in our DFT code (250 atoms): 497 s on 16 vCPUs (AMD EPYC).", "HSE06 single point with a search for lower states in our DFT code (250 atoms): 50 s on one H200.", "HSE06 relaxation of a reaction's end in our DFT code, 3 runs (249 to 251 atoms): 18 to 20 s each on one H100.", "HSE06 elastic band in our DFT code (251 atoms): 126 s on one H100.", "HSE06 single point with a search for lower states in our DFT code, 4 runs (249 to 251 atoms): 50 to 67 s each on one H100.", "HISS single point with a search for lower states in our DFT code, 4 runs (249 to 251 atoms): 76 to 93 s each on one H100.", "HISS single point with a search for lower states in our DFT code (250 atoms): 88 s on one H200.", "RPBE single point with a search for lower states in our DFT code, 4 runs (249 to 251 atoms): 11 to 18 s each on one H100.", "RPBE single point with a search for lower states in our DFT code (250 atoms): 129 s on 16 vCPUs (AMD EPYC).", "r²SCAN+rVV10 single point with a search for lower states in our DFT code, 4 runs (249 to 251 atoms): 14 to 25 s each on one H100.", "r²SCAN+rVV10 single point with a search for lower states in our DFT code (250 atoms): 223 s on 16 vCPUs (AMD EPYC).", "r²SCAN displacements of hydrogen in our DFT code, 3 runs (251 atoms): 329 to 718 s each on 16 vCPUs (AMD EPYC, Intel Xeon)."]}